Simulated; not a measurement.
{"formula": "YCu2ScO4", "space_group": "P-3m1", "property": "Seebeck coefficient against doping and temperature", "of": {"carriers": "electrons"}, "method": {"name": "Boltzmann equation at a constant relaxation time, on r²SCAN's bands with spin–orbit coupling", "program": "The DFT code and BoltzTraP2 26.3.1", "known_error": "In our only tests with gaps over 1 eV in r²SCAN, on three oxides and TiCoSb, whose gaps reach 2.2 eV, it fell short of all 14 measured coefficients, typically by a third. Our checks add no k-points between the lines that a note describes, so a value can occasionally be off by several times what they show, above all where many bands cross near an edge, as in a supercell."}, "notes": ["Each mass is that of one parabolic band with as many electrons and the same conductivity or Seebeck coefficient.", "The values without an axis are for grains of all orientations side by side.", "While one sign of carrier conducts, the coefficient depends on how the relaxation time changes with energy, and not on its length. The second set of values has scattering in proportion to the density of states, which in doped crystals missed measurements by more, nearly always falling short, and sometimes had the wrong sign.", "The highest power factor is sought among the dopings of 10¹⁷ to 10²¹ per cm³ that give the coefficient the carriers' own sign, and leave the Fermi level within 0.5 eV of the gap.", "Doping only moves the Fermi level in the static crystal's bands, which is crude at 10²¹ per cm³. Phonon drag and polarons are left out, and whether the crystal can be so doped or so heated isn't calculated.", "The remaining notes are on the crystal's structure and ground state.", "r²SCAN binds monovalent Cu in oxides too weakly against divalent Cu and the metal, by about 0.1 eV for each Cu atom in our test against measurement. So it makes Cu₂O unstable against CuO and Cu, though the real one is stable.", "r²SCAN puts Cu's and Ag's filled d levels too high, so such a compound's gap is typically 0.8 to 1.5 eV too narrow, and can close."], "values": {"net_doping_per_cm3": [1e+18, 1e+19, 1e+20, 1e+21], "seebeck_coefficient_microvolt_per_K": {"300 K": [-602, -404, -214, -69], "600 K": [-694, -496, -301, -125], "900 K": [-747, -548, -351, -164]}, "seebeck_coefficient_with_scattering_by_density_of_states_microvolt_per_K": {"300 K": [-545, -348, -159, -21], "600 K": [-632, -434, -238, -66], "900 K": [-687, -489, -292, -110]}, "seebeck_coefficient_by_axis_microvolt_per_K": {"a": {"300 K": [-605, -408, -218, -77], "600 K": [-702, -504, -308, -132], "900 K": [-752, -554, -357, -168]}, "c": {"300 K": [-589, -391, -199, -32], "600 K": [-664, -466, -269, -88], "900 K": [-722, -523, -326, -147]}}, "conductivity_over_relaxation_time_1e18_per_ohm_m_s": {"300 K": [0.025, 0.25, 2.5, 18], "600 K": [0.02, 0.19, 1.9, 15], "900 K": [0.015, 0.15, 1.5, 13]}, "conductivity_over_relaxation_time_by_axis_1e18_per_ohm_m_s": {"a": {"300 K": [0.029, 0.29, 2.8, 23], "600 K": [0.023, 0.23, 2.3, 19], "900 K": [0.019, 0.19, 1.8, 16]}, "c": {"300 K": [0.018, 0.18, 1.7, 9.6], "600 K": [0.012, 0.12, 1.1, 7.3], "900 K": [0.0079, 0.079, 0.77, 5.7]}}, "fermi_level_above_the_conduction_band_bottom_eV": {"300 K": [-0.12, -0.06, 0.01, 0.12], "600 K": [-0.3, -0.18, -0.06, 0.1], "900 K": [-0.51, -0.33, -0.15, 0.06]}, "conductivity_mass_in_electron_masses": {"300 K": [1.1, 1.1, 1.1, 1.5], "600 K": [1.4, 1.4, 1.5, 1.8], "900 K": [1.9, 1.9, 1.9, 2.2]}, "seebeck_mass_in_electron_masses": {"300 K": [2.3, 2.3, 2.3, 2.4], "600 K": [2.4, 2.4, 2.4, 2.4], "900 K": [2.4, 2.4, 2.4, 2.3]}, "highest_power_factor_over_relaxation_time_1e10_W_per_m_K2_s": {"300 K": 13, "600 K": 26, "900 K": 34}, "doping_at_that_power_factor_per_cm3": {"300 K": 2e+20, "600 K": 5e+20, "900 K": 8e+20}, "seebeck_coefficient_at_that_power_factor_microvolt_per_K": {"300 K": -149, "600 K": -167, "900 K": -179}, "gap_of_these_bands_eV": 2.65}, "structure": {"cell": {"a": 3.381, "c": 11.348}, "sites": [["Y", "1a", 0, 0, 0], ["Cu", "2d", "1/3", "2/3", 0.2569], ["Sc", "1b", 0, 0, 0.5], ["O", "2d", "1/3", "2/3", 0.0969], ["O", "2d", "1/3", "2/3", 0.4165]], "relaxed_in": "r²SCAN", "starting_structure": "a calculated one from the Open Quantum Materials Database"}, "ground_state": {"method": "r²SCAN", "program": "dft", "energy_above_hull_meV_per_atom": 59, "magnetic_order": "none"}, "notes_on_the_results": {"notes": ["The bands have a gap of 2.65 eV, against a gap of 2.67 eV without spin–orbit coupling.", "Within 0.3 eV of their bottom, the conduction bands have minima at M (3 valleys). Valleys with a barrier of under 15 meV between them count as one. Where two bands cross, the interpolation can make the crossing look like a valley.", "The sums count the calculated bands' states within 1.2 eV of the band edges, with BoltzTraP2's limit on the Fermi function's argument (fd._FD_XMAX) set to 60. For the second set, our script finds the mean squared velocity at each energy in bins of 0.005 meV, on up to eight randomly shifted k-meshes.", "BoltzTraP2 interpolated the bands from 700 k-points that symmetry leaves distinct, and misses further points near the edges by about 1 meV. The crystal's lattice planes lie up to 11.3 Å apart, so each k-point near a band edge was put on a line of 16 across the zone, at right angles to those planes. As a check, the sums were repeated with lines of half as many, and with a Fourier series that is smoother from one line to the next, each time with other random shifts. That changes the given tables of Seebeck coefficients and conductivities by 1% or less, with a coefficient's size taken as at least 86 μV/K and at most 500."]}, "run_times": {"this_property": ["r²SCAN+SOC single point with band energies, 2 runs (8 atoms, 98 k-points): 7 s (bands at 54 k-points) and 8 s (bands at 115 k-points) on 16 vCPUs (AMD EPYC).", "r²SCAN+SOC single point with band energies, 3 runs (8 atoms, 98 k-points, bands at 191 k-points): 53 to 88 s each on 4 vCPUs (Intel Xeon), summing to 3.3 min.", "BoltzTraP2, band interpolation and Boltzmann transport, 3 runs (8 atoms, 12 bands): from 30 s (356 irreducible k-points) to 50 s (700 irreducible k-points) on 4 vCPUs (AMD EPYC), summing to 2.1 min.", "BoltzTraP2, band interpolation and search for valleys (8 atoms, 12 bands, 133 irreducible k-points): 2 s on 4 vCPUs (Intel Xeon).", "Together these used 26 vCPU-minutes."]}}